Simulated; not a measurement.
{"formula": "Ca4Ni2CuC5", "space_group": "C2/m", "property": "optical response and colour of a metal", "method": {"name": "r²SCAN", "program": "dft", "known_error": "In our tests on 21 metals, its reflectance near 633 nm missed the measured one by 4 percentage points in the median, but by 19 to 28 in copper, TiN and AuAl₂, and in an earlier test by 38 in VN."}, "notes": ["The spectrum is that of independent particles, without local fields or spin–orbit coupling. The free electrons' damping isn't calculated, but taken as 0.1 eV. The transitions between bands are smeared by 0.1 eV, and their lifetimes, which would smooth peaks and dips, are left out.", "A reflectance is a flat surface's at normal incidence, and the colour is that of its mirror reflection in daylight. They and ε are means over polarisations. The film is free-standing and has that mean ε, and the sunlight is AM1.5G. The sphere is far smaller than the wavelength, and a value for a range is a mean over photon energy. The dip is the lowest clear local minimum from 390 to 750 nm, and its place is only rough.", "The lowest plasmon is taken as the first energy at which ε₁ rises through zero with an ε₂ under 2, or under 5 if that zero is sharp. The strongest peak of energy loss can lie far higher. Over 8 eV ε₁ often grazes zero, so the plasmon can be many eV wide, and another zero could have counted. Its energy hasn't been tested against measurement."], "values": {"unscreened_plasma_energy_of_free_electrons_eV": 2.34, "least_unscreened_plasma_energy_over_polarisations_eV": 1.62, "polarisation_of_plasmon_and_onset": "in the direction in which the crystal conducts best", "lowest_plasmon_eV": 11.69, "interband_onset_eV": null, "reflectance_percent": {"450 nm": 28, "550 nm": 31, "633 nm": 32, "650 nm": 34}, "permittivity_at_633_nm": {"ε1": 2.2, "ε2": 6.8}, "dip_in_reflectance": {"wavelength_nm": 470, "reflectance_percent": 27}, "interband_ε2": {"0.5 eV": 13, "0.75 eV": 8.9, "1 eV": 7.8, "1.25 eV": 8.3, "1.5 eV": 9.9, "2 eV": 6.6, "3 eV": 6.4, "5 eV": 4.3}, "colour_CIELAB": {"L*": 62, "a*": -1, "b*": 2, "C*": 2}, "sunlight_absorbed_by_an_opaque_piece_percent": 66, "daylight_through_a_10_nm_film_percent": 51, "width_of_hyperbolic_range_eV": 0.0, "absorption_of_a_small_sphere_in_water_um2_per_um3": {"400 to 700 nm": 19, "700 to 1350 nm": 7.8}, "mean_interband_ε2_from_800_to_2500_nm": 9.0}, "structure": {"cell": {"a": 11.11, "b": 3.821, "c": 9.702, "beta": 113.03}, "sites": [["Ca", "4i", 0.1011, 0, 0.3989], ["Ca", "4i", 0.2532, 0, 0.835], ["Ni", "4i", 0.4575, 0, 0.1623], ["Cu", "2a", 0, 0, 0], ["C", "2b", 0, 0.5, 0], ["C", "4i", 0.3259, 0, 0.3876], ["C", "4i", 0.3966, 0, 0.3086]], "relaxed_in": "r²SCAN", "starting_structure": "a calculated one, made by putting other elements into a structure from the Materials Project or the Crystallography Open Database and relaxing it with the learned potential PET-OMat"}, "ground_state": {"method": "r²SCAN", "program": "dft", "energy_above_hull_meV_per_atom": 24, "magnetic_order": "none"}, "notes_on_the_results": {"notes": ["The free electrons' plasma energy is 2.34 eV (3.0 at 12° from c, 2.2 along b and 1.6 at 35° from a). The plasmon is given for light polarised in the direction in which the crystal conducts best. That polarisation's ε₁ first rises through zero at 0.79 eV, but with an ε₂ of 15 that is too damped to count as a plasmon. The lowest zero that is sharp, or has little loss, is the plasmon at 11.69 eV.", "Up to 8 eV, the mean ε₂ of the transitions between bands has a local peak of 12 at 1.6 eV. For light polarised in the direction in which the crystal conducts best, the ε₂ of the transitions between bands is already over 1 at 0.3 eV, the lowest energy that is looked at, so no onset is given. A clear window, in which it stays under 1 just above the plasmon, is looked for only where the plasmon lies under 5 eV.", "At 633 nm, by axis, ε is −0.10 + 4.6i along b, 1.0 + 12i at 9° from c and 5.6 + 3.7i nearly perpendicular to the bc plane. Depending on the polarisation, the reflectance runs from 21 to 44%, a contrast of 23 points.", "Between 0.5 and 5 eV, a small sphere of it in water absorbs with its most prominent peak at 1.92 eV, where its cross-section for each volume is 18 μm² per μm³ and ε is −0.58 + 5.0i for the polarisation that absorbs most. By 5 eV that cross-section has risen further, to 43. The sphere's plasmon needs ε₁ near −3.5 and a small ε₂.", "From 2.78 eV to 3.91 eV, ε₁ is negative for one polarisation and positive for another, and that is the widest of several such stretches. But to count as hyperbolic it has to be larger in size than ε₂ in both, and no such range is 0.05 eV wide. Within that stretch it comes nearest at 3.04 eV, where ε is −2.9 + 8.2i at 22° from c and 3.4 + 4.4i along b."]}, "run_times": {"this_property": ["r²SCAN single point with independent-particle optics (12 atoms, 384 k-points, 146 bands, k·p interpolation between the k-points): 58 s on 16 vCPUs (AMD EPYC)."]}}